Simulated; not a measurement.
{"formula": "K2ZnCoF6", "space_group": "P4/mmm", "property": "magnetic ground state among collinear orders", "method": {"name": "r²SCAN+U (U = 2.3 eV on Co)", "program": "dft", "known_error": "On oxides and halides with a U in our tests, it told rightly whether a magnet has a net moment or is an antiferromagnet in 158 of 184, missed measured ordered moments by 0.3 μB on average, and gave an order to 10 of 11 that really have none. Its competing phases and elements may have used any of our builds. Put on one zero, their energies agreed within 0.13 meV per atom in nine of ten, but about one magnetic run in fifty ended in another state."}, "notes": ["The moments are spins alone, and a site's is that within a sphere whose radius is about 0.4 of its atom's shortest bond.", "In our tests on five chlorides and bromides, the gap in r²SCAN with a U was up to 1.5 eV too narrow. We have tested no fluoride, whose gap may be several eV too narrow."], "caution": "Some of these results are doubtful; see the notes after them.", "values": {"magnetic_order": "antiferromagnetic", "kind_of_order_is_decided_in_this_method": true, "net_moment_μB_per_formula_unit": 0.0, "site_moments_μB": {"Co": [2.63, -2.63]}, "list_of_orders": [{"order": "the ground state's order (spins opposed in all of the Co–Co pairs at 4.06 Å and none at 8.11 Å)", "energy_meV_per_magnetic_atom": -35}, {"order": "spins opposed in all of the Co–Co pairs at 4.06 Å and all at 8.11 Å", "energy_meV_per_magnetic_atom": -35}, {"order": "spins opposed in half of the Co–Co pairs at 4.06 Å and none at 8.11 Å", "energy_meV_per_magnetic_atom": -18.1}, {"order": "spins opposed in half of the Co–Co pairs at 4.06 Å and all at 8.11 Å", "energy_meV_per_magnetic_atom": -18.1}, {"order": "parallel spins", "energy_meV_per_magnetic_atom": 0}]}, "structure": {"cell": {"a": 4.056, "c": 8.111}, "sites": [["K", "2g", 0, 0, 0.2494], ["Zn", "1c", 0.5, 0.5, 0], ["Co", "1d", 0.5, 0.5, 0.5], ["F", "2e", 0, 0.5, 0.5], ["F", "2f", 0, 0.5, 0], ["F", "2h", 0.5, 0.5, 0.2487]], "relaxed_in": "r²SCAN+U (U = 2.3 eV on Co)", "starting_structure": "a calculated one, made by putting other elements into a structure from the Materials Project or the Crystallography Open Database and relaxing it with the learned potential PET-OMat"}, "ground_state": {"method": "r²SCAN+U", "program": "dft", "energy_above_hull_meV_per_atom": 1}, "notes_on_the_results": {"notes": ["By their coarse meshes of k-points, the list's energies can be several meV off.", "Spins are opposed in all of the Co–Co pairs at 4.06 Å and in none at 5.74 Å. The spins form alternating (110) layers, 2.9 Å apart. The pairs that F bridges at over 140° are Co–F–Co at 4.06 Å (180°), all opposed.", "This is the lowest state found from seven collinear starts. The list's distances and energies, per Co, are from rougher runs with fewer k-points, on the structure relaxed from parallel spins. With the two compared states relaxed and with the full k-points, this state lies 35 meV per Co below parallel spins. The list leaves out further states, from 0.0 up.", "The electrons with a U may settle in several states, and this is the lowest that a search found in this cell. The orbitals with a U have less symmetry than the starting structure, and the atoms were free to follow. A run that starts from free atoms' orbitals, with high parallel spins, ends instead in a metal. That lies 93 meV per atom above the lowest state that a search of the orbitals finds, with both on a starting guess that a learned potential had relaxed and DFT hadn't."]}}